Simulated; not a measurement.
{"formula": "Sr2Ir5Si4", "space_group": "Fmmm", "property": "electric field gradients and quadrupole couplings", "method": {"name": "r²SCAN", "program": "dft", "known_error": "These runs use's own PAW data, which differ from the ground state's."}, "notes": ["The gradients are for atoms at rest. Vzz is the tensor's principal value of largest size. A coupling is the size of eQVzz/h, for the isotope's tabulated quadrupole moment Q (Stone, IAEA, INDC(NDS)-0833, 2021). A site's number counts its element's sites in the structure's order.", "Spin–orbit coupling is left out, which can move the gradients at and beside Ir. In our tests it moved some heavy elements' by next to nothing, and Bi's in Bi₂Se₃ by over half."], "caution": "Some of these results are doubtful; see the notes after them.", "structure": {"cell": {"a": 5.703, "b": 10.063, "c": 13.8}, "sites": [["Sr", "8i", 0, 0, 0.3716], ["Ir", "4a", 0, 0, 0], ["Ir", "8e", 0.25, 0.25, 0], ["Ir", "8f", 0.25, 0.25, 0.25], ["Si", "16m", 0, 0.1634, 0.1275]], "relaxed_in": "r²SCAN", "starting_structure": "a calculated one from the Alexandria database"}, "values": {"sites": {"Sr": {"Vzz_1e21_V_per_m2": 4.73, "asymmetry": 0.86, "isotope": "87Sr", "quadrupole_coupling_size_MHz": 34.8, "highest_NQR_line_MHz": 5.44}, "Ir1": {"Vzz_1e21_V_per_m2": 5.11, "asymmetry": 0.82, "Vzz_axis": "along b", "isotope": "191Ir", "quadrupole_coupling_size_MHz": 101, "highest_NQR_line_MHz": 55.7}, "Ir2": {"Vzz_1e21_V_per_m2": 16.5, "asymmetry": 0.85, "Vzz_axis": "along c", "isotope": "191Ir", "quadrupole_coupling_size_MHz": 325, "highest_NQR_line_MHz": 181}, "Ir3": {"Vzz_1e21_V_per_m2": -17.0, "asymmetry": 0.93, "Vzz_axis": "along a", "isotope": "191Ir", "quadrupole_coupling_size_MHz": 335, "highest_NQR_line_MHz": 190}, "Si": {"Vzz_1e21_V_per_m2": -3.81, "asymmetry": 0.9}}}, "ground_state": {"method": "r²SCAN", "program": "dft", "energy_above_hull_meV_per_atom": 49, "magnetic_order": "none"}, "notes_on_the_results": {"notes": ["At Ir1, a coarser mesh of k-points changes the gradient by 6%.", "By Löwdin's projections in the DFT code, Ir1's d orbitals hold 8.09 electrons, and dxy + dx²−y² − (dxz + dyz)/2 − dz² is +0.21, with z along the axis of Vzz; Ir2's d orbitals hold 8.14 electrons, and dxy + dx²−y² − (dxz + dyz)/2 − dz² is −0.04, with z along the axis of Vzz; Ir3's d orbitals hold 8.17 electrons, and dxy + dx²−y² − (dxz + dyz)/2 − dz² is +0.23, with z along the axis of Vzz. These counts move charge from anions to cations, so they compare only between sites with like neighbours, and to about 0.03 electron. A positive imbalance makes Vzz more positive, but uneven p orbitals, which aren't counted, often outweigh it.", "The gradient at Ir1, Ir2 and Ir3 is less sure than the known error says.", "At Sr and Si, a coarser mesh of k-points may change the gradient by up to a quarter, or by 0.04 × 10²¹ V/m² where it is small.", "Where the asymmetry is near 1, Vzz's sign and axis say little."]}, "run_times": {"this_property": ["r²SCAN single point with electric field gradients (11 atoms, 1,152 k-points): 1.9 min on 4 vCPUs (Intel Xeon).", "r²SCAN single point with electric field gradients on a coarser k-mesh as a check (11 atoms, 480 k-points): 48 s on 4 vCPUs (Intel Xeon).", "r²SCAN single point (11 atoms, 480 k-points): 35 s on 4 vCPUs (AMD EPYC).", "Together these used 13 vCPU-minutes."]}}